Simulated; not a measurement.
{"formula": "BaTiSe3", "space_group": "Cc", "property": "refractive index and optical absorption", "method": {"name": "r²SCAN+rVV10 by independent particles, moved to HSE06's gap, without excitons, local fields, phonons or spin–orbit coupling", "program": "dft", "known_error": "In our tests on 54 crystals with direct gaps over 1.2 eV, it missed the refractive index measured below the gap by 3% on average, while Abbe numbers were about a quarter too high, and absorption near the edge was often only half the measured."}, "caution": "Some of these results are doubtful; see the notes after them.", "structure": {"cell": {"a": 7.051, "b": 12.203, "c": 6.127, "beta": 97.67}, "sites": [["Ba", "4a", 0, 0.1719, 0], ["Ti", "4a", 0.0049, 0.4783, 0.7195], ["Se", "4a", 0.0009, 0.3235, 0.4831], ["Se", "4a", 0.2538, 0.0779, 0.4602], ["Se", "4a", 0.2575, 0.4218, 0.0374]], "relaxed_in": "r²SCAN+rVV10", "starting_structure": "a calculated one from the Open Quantum Materials Database"}, "values": {"refractive_index_at_long_wavelengths": 3.34, "electronic_permittivity": 11.2, "refractive_index_at_589_nm": 3.44, "refractive_index_at_589_nm_by_polarisation": {"perpendicular to the ab plane": 3.37, "along a": 3.39, "along b": 3.59}, "birefringence_at_long_wavelengths": 0.599, "birefringence_at_589_nm": 0.219, "abbe_number": null, "onset_of_direct_absorption_at_1_per_μm_eV": 0.95, "onset_above_band_gap_eV": 0.35, "onset_of_direct_absorption_at_10_per_μm_eV": 1.28, "direct_absorption_at_589_nm_per_μm": 28, "efficiency_of_an_ideal_solar_cell_0.5_μm_thick_by_direct_absorption_percent": 15.4}, "measured": ["Measured on BaTiSe3 (P31c): refractive index 4.1 (along c, polarised FTIR with ellipsometry).", "Measured on BaTiSe3 (P31c): refractive index 3.2 (in the basal plane, polarised FTIR with ellipsometry)."], "ground_state": {"method": "r²SCAN+rVV10", "program": "dft", "energy_above_hull_meV_per_atom": 0, "magnetic_order": "none"}, "notes_on_the_results": {"notes": ["Every transition is moved up by 0.38 eV, which makes the least direct gap 0.60 eV, as in HSE06. That is also its band gap.", "The transition across r²SCAN+rVV10's least direct gap, at Γ, is forbidden or nearly so: its Kane energy 2|p|²/m is under 0.01 eV. The first transition at that point whose mean Kane energy is 1 eV or more lies 1.99 eV higher.", "Direct absorption that is under 1 per μm, but can still matter in a thick piece, begins at the least direct gap of 0.60 eV.", "Some polarisation reaches 1 per μm at 0.92 eV, and at 1.03 eV all of them do, a spread of 0.10 eV. The first polarisation lies at 37° from a and the last at 35° from c, 84° apart.", "Up to 8 eV, the mean ε₂, smoothed by 0.1 eV, has peaks of 8.7 at 1.4 eV, 8.8 at 2.3 eV, 8.4 at 4.1 eV and 7.0 at 5.8 eV.", "Light of 589 nm lies above the direct gap, so the index there is the real part of a complex one, which we haven't tested and which can change fast with the wavelength. The mean index doesn't rise from 656 nm to 486, where it is 3.51 and 2.99, so it has no Abbe number.", "Sunlight (AM1.5G) offers 62.3 mA/cm² above the band gap of 0.60 eV, of which a film 500 nm thick on a mirror, with no reflection at its front, absorbs 51.5. With only the radiative loss of a perfect absorber with that gap, a film's efficiency would be 15.4%. That is as uncertain as the absorption near the edge.", "The shift exceeds the gap that it corrects, so the strength of the absorption near the edge is uncertain.", "The onsets share the error of HSE06's gap. In our tests on 27 semiconductors to which it gave under 1 eV, HSE06 missed the measured gap by 0.2 eV on average.", "The remaining notes are on the crystal's structure and ground state.", "In r²SCAN+rVV10, a gap as narrow as this crystal's is often half the real one, or less."]}, "run_times": {"this_property": ["HSE06 single point with band energies, 2 runs (10 atoms, 64 k-points): 33 s (bands at 5 k-points) and 41 s (bands at 1 k-point) on 16 vCPUs.", "HSE06 single point (10 atoms, 64 k-points): 90 s on 16 vCPUs (Intel Xeon).", "r²SCAN+rVV10 single point with independent-particle optics (10 atoms, 128 k-points, 64-point k-mesh for the optics, 138 bands, k·p interpolation between the k-points): 2.8 min on 4 vCPUs (Intel Xeon).", "r²SCAN+rVV10 single point with independent-particle optics (10 atoms, 128 k-points, 1 k-point for the optics, 34 empty bands): 1.8 min on 4 vCPUs (Intel Xeon).", "Together these used 62 vCPU-minutes."]}}